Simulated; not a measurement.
{"series": "Si–Si + H₂O → Si–OH + H–Si, at the vacancy that O153 leaves in a stack of SiO₂ on Si(001) (model 3), and in stacks of the same bonding, by the channel's share of Ge", "what_changes": "the channel's share of Ge", "about": "These values are gathered from the members' own records, and the series may have further members that aren't given here. A pair of members is compared in the methods that have both. The methods disagree on it if two put it in opposite orders, each by more than any stated margin, and it's otherwise too close to tell if one is within that margin. Signs are counted likewise. A percentage is null where the mean size is within the margin. Agreement between methods doesn't show that they're right.", "quantities": [{"quantity": "the barrier from the start, in eV", "methods_and_checks": [{"for": ["0%: a vacancy of O, with Si"], "about": "Plane-wave PAW DFT, with waves that fade out about a cutoff of 510 eV and end at 561, the one k-point (¼, ¼, ¼) and 0.01 eV of Gaussian smearing. A learned potential proposed each route, and r²SCAN and HSE06 each relaxed its ends and its elastic band, unless a member's note says otherwise. The other hybrids are single points on HSE06's path, and the other functionals on r²SCAN's. Each member has its own lowest route, so the partner atoms can differ, as well as what the series changes. A route has a start and an end. Each is this route's own local minimum, with the reactants or the products side by side, and their lowest form can lie well under it. A site alone was relaxed once from the clean stack's structure, with no search for lower forms. Against 10 measured activation energies of H₂'s reaction with dangling bonds and of the H's loss, with zero-point terms, HSE06 was 0.35 eV off on average (16% of their size). That missed our marks, but beat predicting no change between like cases. The others' mean misses were: HISS 0.36 eV (17%), r²SCAN 0.39 eV (18%). At the Si and Ge of a channel, its barriers counted from H₂ in the gas were on average 0.33 eV too low (21%), and its energies to free an H atom 0.48 eV too high (18%). Some of the measured barriers count from H₂ dissolved in the oxide, which could move that first error by 0.1 eV (6%) either way. Those are all in Si, SiGe, SiC or SiO₂, and no other material's, passivant's or step's energy was checked. On SiO₂ on Si(001) (model 3): The disorder of so small a cell leaves a built-in field of about 0.5 V/nm in the film, in HSE06, which shifts its levels with depth."}, {"for": ["25%: a vacancy of O, with Si₀.₇₅Ge₀.₂₅"], "about": "Plane-wave PAW DFT, with waves that fade out about a cutoff of 510 eV and end at 561, the one k-point (¼, ¼, ¼) and 0.01 eV of Gaussian smearing. A learned potential proposed each route, and r²SCAN and HSE06 each relaxed its ends and its elastic band, unless a member's note says otherwise. The other hybrids are single points on HSE06's path, and the other functionals on r²SCAN's. Each member has its own lowest route, so the partner atoms can differ, as well as what the series changes. A route has a start and an end. Each is this route's own local minimum, with the reactants or the products side by side, and their lowest form can lie well under it. A site alone was relaxed once from the clean stack's structure, with no search for lower forms. Against 10 measured activation energies of H₂'s reaction with dangling bonds and of the H's loss, with zero-point terms, HSE06 was 0.35 eV off on average (16% of their size). That missed our marks, but beat predicting no change between like cases. The others' mean misses were: HISS 0.36 eV (17%), r²SCAN 0.39 eV (18%). At the Si and Ge of a channel, its barriers counted from H₂ in the gas were on average 0.33 eV too low (21%), and its energies to free an H atom 0.48 eV too high (18%). Some of the measured barriers count from H₂ dissolved in the oxide, which could move that first error by 0.1 eV (6%) either way. Those are all in Si, SiGe, SiC or SiO₂, and no other material's, passivant's or step's energy was checked. On SiO₂ on strained Si₀.₇₅Ge₀.₂₅(001): The disorder of so small a cell leaves a built-in field of about 0.5 V/nm in the film, in HSE06, which shifts its levels with depth. The alloy's order has two planes of pure Si and two of half Ge in turn, which a trend with depth will follow. The three planes beside interface 2 have no Ge."}], "members": [{"member": "0%: a vacancy of O, with Si", "HSE06": 1.24, "HISS": 1.13, "r²SCAN": 1.33, "r²SCAN+rVV10": 1.35, "RPBE": 1.91}, {"member": "25%: a vacancy of O, with Si₀.₇₅Ge₀.₂₅", "HSE06": 1.35, "HISS": 1.19, "r²SCAN": 1.41, "r²SCAN+rVV10": 1.41, "RPBE": 2.07}], "agreement": {"margin": 0.05, "all methods": {"on_each_member's_sign": {"agree": 2, "disagree": 0}, "on_each_pair's_order": {"agree": 1, "disagree": 0}}, "HISS against HSE06": {"on_each_member's_sign": {"agree": 2, "disagree": 0}, "on_each_pair's_order": {"agree": 1, "disagree": 0}, "mean_difference": -0.135, "mean_absolute_difference_as_percent_of_the_mean_size": 10.4, "mean_absolute_difference_in_changes_between_members_as_percent_of_their_mean_size": 45.5}, "r²SCAN against HSE06": {"on_each_member's_sign": {"agree": 2, "disagree": 0}, "on_each_pair's_order": {"agree": 1, "disagree": 0}, "mean_difference": 0.075, "mean_absolute_difference_as_percent_of_the_mean_size": 5.8, "mean_absolute_difference_in_changes_between_members_as_percent_of_their_mean_size": 27.3}, "r²SCAN+rVV10 against HSE06": {"on_each_member's_sign": {"agree": 2, "disagree": 0}, "on_each_pair's_order": {"agree": 1, "disagree": 0}, "mean_difference": 0.085, "mean_absolute_difference_as_percent_of_the_mean_size": 6.6, "mean_absolute_difference_in_changes_between_members_as_percent_of_their_mean_size": 45.5}, "RPBE against HSE06": {"on_each_member's_sign": {"agree": 2, "disagree": 0}, "on_each_pair's_order": {"agree": 1, "disagree": 0}, "mean_difference": 0.695, "mean_absolute_difference_as_percent_of_the_mean_size": 53.7, "mean_absolute_difference_in_changes_between_members_as_percent_of_their_mean_size": 45.5}}}, {"quantity": "the reverse barrier, in eV", "methods_and_checks": [{"for": ["0%: a vacancy of O, with Si"], "about": "Plane-wave PAW DFT, with waves that fade out about a cutoff of 510 eV and end at 561, the one k-point (¼, ¼, ¼) and 0.01 eV of Gaussian smearing. A learned potential proposed each route, and r²SCAN and HSE06 each relaxed its ends and its elastic band, unless a member's note says otherwise. The other hybrids are single points on HSE06's path, and the other functionals on r²SCAN's. Each member has its own lowest route, so the partner atoms can differ, as well as what the series changes. A route has a start and an end. Each is this route's own local minimum, with the reactants or the products side by side, and their lowest form can lie well under it. A site alone was relaxed once from the clean stack's structure, with no search for lower forms. Against 10 measured activation energies of H₂'s reaction with dangling bonds and of the H's loss, with zero-point terms, HSE06 was 0.35 eV off on average (16% of their size). That missed our marks, but beat predicting no change between like cases. The others' mean misses were: HISS 0.36 eV (17%), r²SCAN 0.39 eV (18%). At the Si and Ge of a channel, its barriers counted from H₂ in the gas were on average 0.33 eV too low (21%), and its energies to free an H atom 0.48 eV too high (18%). Some of the measured barriers count from H₂ dissolved in the oxide, which could move that first error by 0.1 eV (6%) either way. Those are all in Si, SiGe, SiC or SiO₂, and no other material's, passivant's or step's energy was checked. On SiO₂ on Si(001) (model 3): The disorder of so small a cell leaves a built-in field of about 0.5 V/nm in the film, in HSE06, which shifts its levels with depth."}, {"for": ["25%: a vacancy of O, with Si₀.₇₅Ge₀.₂₅"], "about": "Plane-wave PAW DFT, with waves that fade out about a cutoff of 510 eV and end at 561, the one k-point (¼, ¼, ¼) and 0.01 eV of Gaussian smearing. A learned potential proposed each route, and r²SCAN and HSE06 each relaxed its ends and its elastic band, unless a member's note says otherwise. The other hybrids are single points on HSE06's path, and the other functionals on r²SCAN's. Each member has its own lowest route, so the partner atoms can differ, as well as what the series changes. A route has a start and an end. Each is this route's own local minimum, with the reactants or the products side by side, and their lowest form can lie well under it. A site alone was relaxed once from the clean stack's structure, with no search for lower forms. Against 10 measured activation energies of H₂'s reaction with dangling bonds and of the H's loss, with zero-point terms, HSE06 was 0.35 eV off on average (16% of their size). That missed our marks, but beat predicting no change between like cases. The others' mean misses were: HISS 0.36 eV (17%), r²SCAN 0.39 eV (18%). At the Si and Ge of a channel, its barriers counted from H₂ in the gas were on average 0.33 eV too low (21%), and its energies to free an H atom 0.48 eV too high (18%). Some of the measured barriers count from H₂ dissolved in the oxide, which could move that first error by 0.1 eV (6%) either way. Those are all in Si, SiGe, SiC or SiO₂, and no other material's, passivant's or step's energy was checked. On SiO₂ on strained Si₀.₇₅Ge₀.₂₅(001): The disorder of so small a cell leaves a built-in field of about 0.5 V/nm in the film, in HSE06, which shifts its levels with depth. The alloy's order has two planes of pure Si and two of half Ge in turn, which a trend with depth will follow. The three planes beside interface 2 have no Ge."}], "members": [{"member": "0%: a vacancy of O, with Si", "HSE06": 3.11, "HISS": 3.39, "r²SCAN": 3.15, "r²SCAN+rVV10": 3.1, "RPBE": 2.89}, {"member": "25%: a vacancy of O, with Si₀.₇₅Ge₀.₂₅", "HSE06": 3.11, "HISS": 3.4, "r²SCAN": 3.16, "r²SCAN+rVV10": 3.11, "RPBE": 2.88}], "agreement": {"margin": 0.05, "all methods": {"on_each_member's_sign": {"agree": 2, "disagree": 0}, "on_each_pair's_order": {"agree": 0, "disagree": 0, "too_close_to_tell": 1}}, "HISS against HSE06": {"on_each_member's_sign": {"agree": 2, "disagree": 0}, "on_each_pair's_order": {"agree": 0, "disagree": 0, "too_close_to_tell": 1}, "mean_difference": 0.285, "mean_absolute_difference_as_percent_of_the_mean_size": 9.2, "mean_absolute_difference_in_changes_between_members_as_percent_of_their_mean_size": null}, "r²SCAN against HSE06": {"on_each_member's_sign": {"agree": 2, "disagree": 0}, "on_each_pair's_order": {"agree": 0, "disagree": 0, "too_close_to_tell": 1}, "mean_difference": 0.045, "mean_absolute_difference_as_percent_of_the_mean_size": 1.4, "mean_absolute_difference_in_changes_between_members_as_percent_of_their_mean_size": null}, "r²SCAN+rVV10 against HSE06": {"on_each_member's_sign": {"agree": 2, "disagree": 0}, "on_each_pair's_order": {"agree": 0, "disagree": 0, "too_close_to_tell": 1}, "mean_difference": -0.005, "mean_absolute_difference_as_percent_of_the_mean_size": 0.2, "mean_absolute_difference_in_changes_between_members_as_percent_of_their_mean_size": null}, "RPBE against HSE06": {"on_each_member's_sign": {"agree": 2, "disagree": 0}, "on_each_pair's_order": {"agree": 0, "disagree": 0, "too_close_to_tell": 1}, "mean_difference": -0.225, "mean_absolute_difference_as_percent_of_the_mean_size": 7.2, "mean_absolute_difference_in_changes_between_members_as_percent_of_their_mean_size": null}}}, {"quantity": "the reaction energy, in eV", "methods_and_checks": [{"for": ["0%: a vacancy of O, with Si"], "about": "Plane-wave PAW DFT, with waves that fade out about a cutoff of 510 eV and end at 561, the one k-point (¼, ¼, ¼) and 0.01 eV of Gaussian smearing. A learned potential proposed each route, and r²SCAN and HSE06 each relaxed its ends and its elastic band, unless a member's note says otherwise. The other hybrids are single points on HSE06's path, and the other functionals on r²SCAN's. Each member has its own lowest route, so the partner atoms can differ, as well as what the series changes. A route has a start and an end. Each is this route's own local minimum, with the reactants or the products side by side, and their lowest form can lie well under it. A site alone was relaxed once from the clean stack's structure, with no search for lower forms. Against 10 measured activation energies of H₂'s reaction with dangling bonds and of the H's loss, with zero-point terms, HSE06 was 0.35 eV off on average (16% of their size). That missed our marks, but beat predicting no change between like cases. The others' mean misses were: HISS 0.36 eV (17%), r²SCAN 0.39 eV (18%). At the Si and Ge of a channel, its barriers counted from H₂ in the gas were on average 0.33 eV too low (21%), and its energies to free an H atom 0.48 eV too high (18%). Some of the measured barriers count from H₂ dissolved in the oxide, which could move that first error by 0.1 eV (6%) either way. Those are all in Si, SiGe, SiC or SiO₂, and no other material's, passivant's or step's energy was checked. On SiO₂ on Si(001) (model 3): The disorder of so small a cell leaves a built-in field of about 0.5 V/nm in the film, in HSE06, which shifts its levels with depth."}, {"for": ["25%: a vacancy of O, with Si₀.₇₅Ge₀.₂₅"], "about": "Plane-wave PAW DFT, with waves that fade out about a cutoff of 510 eV and end at 561, the one k-point (¼, ¼, ¼) and 0.01 eV of Gaussian smearing. A learned potential proposed each route, and r²SCAN and HSE06 each relaxed its ends and its elastic band, unless a member's note says otherwise. The other hybrids are single points on HSE06's path, and the other functionals on r²SCAN's. Each member has its own lowest route, so the partner atoms can differ, as well as what the series changes. A route has a start and an end. Each is this route's own local minimum, with the reactants or the products side by side, and their lowest form can lie well under it. A site alone was relaxed once from the clean stack's structure, with no search for lower forms. Against 10 measured activation energies of H₂'s reaction with dangling bonds and of the H's loss, with zero-point terms, HSE06 was 0.35 eV off on average (16% of their size). That missed our marks, but beat predicting no change between like cases. The others' mean misses were: HISS 0.36 eV (17%), r²SCAN 0.39 eV (18%). At the Si and Ge of a channel, its barriers counted from H₂ in the gas were on average 0.33 eV too low (21%), and its energies to free an H atom 0.48 eV too high (18%). Some of the measured barriers count from H₂ dissolved in the oxide, which could move that first error by 0.1 eV (6%) either way. Those are all in Si, SiGe, SiC or SiO₂, and no other material's, passivant's or step's energy was checked. On SiO₂ on strained Si₀.₇₅Ge₀.₂₅(001): The disorder of so small a cell leaves a built-in field of about 0.5 V/nm in the film, in HSE06, which shifts its levels with depth. The alloy's order has two planes of pure Si and two of half Ge in turn, which a trend with depth will follow. The three planes beside interface 2 have no Ge."}], "members": [{"member": "0%: a vacancy of O, with Si", "HSE06": -1.87, "HISS": -2.26, "r²SCAN": -1.82, "r²SCAN+rVV10": -1.75, "RPBE": -0.97}, {"member": "25%: a vacancy of O, with Si₀.₇₅Ge₀.₂₅", "HSE06": -1.77, "HISS": -2.2, "r²SCAN": -1.75, "r²SCAN+rVV10": -1.7, "RPBE": -0.81}], "agreement": {"margin": 0.05, "all methods": {"on_each_member's_sign": {"agree": 2, "disagree": 0}, "on_each_pair's_order": {"agree": 0, "disagree": 0, "too_close_to_tell": 1}}, "HISS against HSE06": {"on_each_member's_sign": {"agree": 2, "disagree": 0}, "on_each_pair's_order": {"agree": 1, "disagree": 0}, "mean_difference": -0.41, "mean_absolute_difference_as_percent_of_the_mean_size": 22.5, "mean_absolute_difference_in_changes_between_members_as_percent_of_their_mean_size": 40.0}, "r²SCAN against HSE06": {"on_each_member's_sign": {"agree": 2, "disagree": 0}, "on_each_pair's_order": {"agree": 1, "disagree": 0}, "mean_difference": 0.035, "mean_absolute_difference_as_percent_of_the_mean_size": 1.9, "mean_absolute_difference_in_changes_between_members_as_percent_of_their_mean_size": 30.0}, "r²SCAN+rVV10 against HSE06": {"on_each_member's_sign": {"agree": 2, "disagree": 0}, "on_each_pair's_order": {"agree": 0, "disagree": 0, "too_close_to_tell": 1}, "mean_difference": 0.095, "mean_absolute_difference_as_percent_of_the_mean_size": 5.2, "mean_absolute_difference_in_changes_between_members_as_percent_of_their_mean_size": 50.0}, "RPBE against HSE06": {"on_each_member's_sign": {"agree": 2, "disagree": 0}, "on_each_pair's_order": {"agree": 1, "disagree": 0}, "mean_difference": 0.93, "mean_absolute_difference_as_percent_of_the_mean_size": 51.1, "mean_absolute_difference_in_changes_between_members_as_percent_of_their_mean_size": 60.0}}}, {"quantity": "the top's height over the separated reactants, with the site neutral, any molecule in the gas and any carrier at the band edge of the material that each member names, in eV", "methods_and_checks": [{"for": ["0%: a vacancy of O, with Si"], "about": "Plane-wave PAW DFT, with waves that fade out about a cutoff of 510 eV and end at 561, the one k-point (¼, ¼, ¼) and 0.01 eV of Gaussian smearing. A learned potential proposed each route, and r²SCAN and HSE06 each relaxed its ends and its elastic band, unless a member's note says otherwise. The other hybrids are single points on HSE06's path, and the other functionals on r²SCAN's. Each member has its own lowest route, so the partner atoms can differ, as well as what the series changes. A route has a start and an end. Each is this route's own local minimum, with the reactants or the products side by side, and their lowest form can lie well under it. A site alone was relaxed once from the clean stack's structure, with no search for lower forms. Against 10 measured activation energies of H₂'s reaction with dangling bonds and of the H's loss, with zero-point terms, HSE06 was 0.35 eV off on average (16% of their size). That missed our marks, but beat predicting no change between like cases. The others' mean misses were: HISS 0.36 eV (17%), r²SCAN 0.39 eV (18%). At the Si and Ge of a channel, its barriers counted from H₂ in the gas were on average 0.33 eV too low (21%), and its energies to free an H atom 0.48 eV too high (18%). Some of the measured barriers count from H₂ dissolved in the oxide, which could move that first error by 0.1 eV (6%) either way. Those are all in Si, SiGe, SiC or SiO₂, and no other material's, passivant's or step's energy was checked. On SiO₂ on Si(001) (model 3): The disorder of so small a cell leaves a built-in field of about 0.5 V/nm in the film, in HSE06, which shifts its levels with depth."}, {"for": ["25%: a vacancy of O, with Si₀.₇₅Ge₀.₂₅"], "about": "Plane-wave PAW DFT, with waves that fade out about a cutoff of 510 eV and end at 561, the one k-point (¼, ¼, ¼) and 0.01 eV of Gaussian smearing. A learned potential proposed each route, and r²SCAN and HSE06 each relaxed its ends and its elastic band, unless a member's note says otherwise. The other hybrids are single points on HSE06's path, and the other functionals on r²SCAN's. Each member has its own lowest route, so the partner atoms can differ, as well as what the series changes. A route has a start and an end. Each is this route's own local minimum, with the reactants or the products side by side, and their lowest form can lie well under it. A site alone was relaxed once from the clean stack's structure, with no search for lower forms. Against 10 measured activation energies of H₂'s reaction with dangling bonds and of the H's loss, with zero-point terms, HSE06 was 0.35 eV off on average (16% of their size). That missed our marks, but beat predicting no change between like cases. The others' mean misses were: HISS 0.36 eV (17%), r²SCAN 0.39 eV (18%). At the Si and Ge of a channel, its barriers counted from H₂ in the gas were on average 0.33 eV too low (21%), and its energies to free an H atom 0.48 eV too high (18%). Some of the measured barriers count from H₂ dissolved in the oxide, which could move that first error by 0.1 eV (6%) either way. Those are all in Si, SiGe, SiC or SiO₂, and no other material's, passivant's or step's energy was checked. On SiO₂ on strained Si₀.₇₅Ge₀.₂₅(001): The disorder of so small a cell leaves a built-in field of about 0.5 V/nm in the film, in HSE06, which shifts its levels with depth. The alloy's order has two planes of pure Si and two of half Ge in turn, which a trend with depth will follow. The three planes beside interface 2 have no Ge."}], "members": [{"member": "0%: a vacancy of O, with Si", "HSE06": 1.06, "HISS": 0.89, "r²SCAN": 0.96, "r²SCAN+rVV10": 0.78, "RPBE": 2.03}, {"member": "25%: a vacancy of O, with Si₀.₇₅Ge₀.₂₅", "HSE06": 1.17, "HISS": 0.96, "r²SCAN": 1.04, "r²SCAN+rVV10": 0.85, "RPBE": 2.2}], "agreement": {"margin": 0.05, "all methods": {"on_each_member's_sign": {"agree": 2, "disagree": 0}, "on_each_pair's_order": {"agree": 1, "disagree": 0}}, "HISS against HSE06": {"on_each_member's_sign": {"agree": 2, "disagree": 0}, "on_each_pair's_order": {"agree": 1, "disagree": 0}, "mean_difference": -0.19, "mean_absolute_difference_as_percent_of_the_mean_size": 17.0, "mean_absolute_difference_in_changes_between_members_as_percent_of_their_mean_size": 36.4}, "r²SCAN against HSE06": {"on_each_member's_sign": {"agree": 2, "disagree": 0}, "on_each_pair's_order": {"agree": 1, "disagree": 0}, "mean_difference": -0.115, "mean_absolute_difference_as_percent_of_the_mean_size": 10.3, "mean_absolute_difference_in_changes_between_members_as_percent_of_their_mean_size": 27.3}, "r²SCAN+rVV10 against HSE06": {"on_each_member's_sign": {"agree": 2, "disagree": 0}, "on_each_pair's_order": {"agree": 1, "disagree": 0}, "mean_difference": -0.3, "mean_absolute_difference_as_percent_of_the_mean_size": 26.9, "mean_absolute_difference_in_changes_between_members_as_percent_of_their_mean_size": 36.4}, "RPBE against HSE06": {"on_each_member's_sign": {"agree": 2, "disagree": 0}, "on_each_pair's_order": {"agree": 1, "disagree": 0}, "mean_difference": 1.0, "mean_absolute_difference_as_percent_of_the_mean_size": 89.7, "mean_absolute_difference_in_changes_between_members_as_percent_of_their_mean_size": 54.5}}}]}